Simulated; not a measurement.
{"subject": "Segregation of Mg in place of Al to the (101)[010] symmetric tilt boundary of CuAl2 (θ phase)", "series": ["Guests in place of Al at the (101)[010] symmetric tilt boundary of CuAl2 (θ phase), in which the guest changes", "Mg in place of Al at the grain boundaries of CuAl2 (θ phase), in which the boundary changes"], "method": "Plane-wave PAW r²SCAN, at a cutoff of 450 eV, with no spin–orbit coupling, zero-point energy or entropy. The periodic cell has 168 sites and one guest for every 0.92 nm² of the boundary, 9.8 Å from its images. Its size is fixed, and its second boundary, whose atoms are held, is 13.3 Å away. The learned potential PET-MAD proposed forms at the boundary from 42 starts. r²SCAN relaxed 5 of those forms, mostly the likeliest to be lowest. The perfect crystal, in a cell of 96 sites, was searched likewise. Throughout, the perfect crystal included, the guest replaces one Al atom. It may prefer another sort of site, which isn't compared here. A guest beside a vacancy wasn't tried, and a large one may lie lower there. Relaxations ran to 0.015 eV/Å, looser than the program's default, on 4 k-points with a Gaussian smearing of 0.25 eV. Each energy is a single point on 23 k-points, at a smearing of 0.15 eV, with a search for lower electronic states, extrapolated to no smearing. In those the program solves a few k-points and interpolates to the rest, which isn't its default, and the search's trials take a coarser mesh. The other cells' meshes are about as dense. The other methods are such single points on r²SCAN's lowest structures, scaled to their own volume of CuAl2: PBEsol (360 eV, lengths × 1.0011) and RPBE (360 eV, lengths × 1.0199). Neighbours are an element's atoms up to 1.25 times as far as its nearest. A Bader charge is left out where the program warned that the basins are ill-defined. A segregation energy is a form's energy less that of the guest's lowest form in the perfect crystal, so a negative one means that the boundary binds it. Whether the guest would dissolve or precipitate isn't tested.", "known_errors": "In our tests on 6 cases in conducting compounds, twice the area moved the lowest segregation energy by 0.03 eV on average (3% of the mean size, and at most 0.05 eV), and the change in the work of separation by 0.02 eV on average (2% of the mean size, and at most 0.03 eV). Harder searches on other potentials found a form over 0.05 eV lower, in the bulk or at the boundary, in 1 of 20 random cases, and on the faces in 1 of 20. The wider cells were of NiAl, RuAl and TiN, the searches were in those, ZrN and TaN, and neither had a silicide or an antisite.", "lab_check": "Too few measurements could be compared to pass or fail our segregation energies in conducting compounds. Against the only one, a loosely measured free energy in NiAl, r²SCAN bound the guest too strongly, by 438% of the measured size.", "clean_boundary": {"method": "r²SCAN", "crystal": "θ phase", "disorientation_deg": 77.37, "energy_J_m2": 0.232, "excess_volume_A": 0.16, "work_of_separation_J_m2": 2.21, "roomiest_hole_radius_A": 1.97, "roomiest_hole_radius_in_the_bulk_A": 1.85, "repeat_in_coincidence_cells": 1, "found_by": "A search of 2,770 trials on interatomic potentials, ranked by the learned PET-MAD, varied the grains' slide, the boundary's number of atoms and its repeat, at the crystal's composition. r²SCAN relaxed the lowest candidates, and this is the lowest of those that ended soundly, or the simplest that ties with it. Another form lies within 3% of its energy."}, "in_the_perfect_crystal": [{"form": "in place of Al", "r²SCAN": {"site_without_the_guest": {"neighbours": "4 Cu at a mean 2.56 Å and 11 Al at a mean 3.04 Å", "Voronoi_volume_A3": 15.6}, "guest_to_neighbours_A": {"Cu": [2.63, 2.63, 2.63, 2.63], "Al": [2.85, 2.92, 2.92, 3.04, 3.04, 3.04, 3.04, 3.17, 3.17, 3.24, 3.24]}, "guest_Voronoi_volume_A3": 16.4, "largest_move_of_the_host_A": 0.22, "guest_Bader_charge_e": 1.58}}], "at_the_boundary": [{"form": "in place of Al, 1.6 Å from the plane", "such_places_per_nm2": 8.67, "r²SCAN": {"site_without_the_guest": {"neighbours": "4 Cu at a mean 2.58 Å and 11 Al at a mean 3.07 Å", "Voronoi_volume_A3": 16.3}, "guest_to_neighbours_A": {"Cu": [2.66, 2.66, 2.67, 2.7], "Al": [2.99, 3.0, 3.03, 3.03, 3.06, 3.07, 3.08, 3.09, 3.16, 3.28, 3.34]}, "guest_Voronoi_volume_A3": 17.4, "largest_move_of_the_host_A": 0.3, "guest_Bader_charge_e": 1.58, "segregation_energy_eV": -0.29}}, {"form": "in place of Al, on the plane (the roomiest site)", "such_places_per_nm2": 4.34, "r²SCAN": {"site_without_the_guest": {"neighbours": "4 Cu at a mean 2.61 Å and 13 Al at a mean 3.23 Å", "Voronoi_volume_A3": 17.3}, "guest_to_neighbours_A": {"Cu": [2.56, 2.6, 2.82, 2.82], "Al": [2.96, 3.02, 3.03, 3.05, 3.06, 3.09, 3.09, 3.37, 3.37, 3.48, 3.48, 3.5, 3.51]}, "guest_Voronoi_volume_A3": 18.1, "largest_move_of_the_host_A": 0.14, "guest_Bader_charge_e": 1.57, "segregation_energy_eV": -0.28}}, {"form": "in place of Al, 2.4 Å from the plane", "such_places_per_nm2": 8.67, "r²SCAN": {"site_without_the_guest": {"neighbours": "4 Cu at a mean 2.59 Å and 9 Al at a mean 2.98 Å", "Voronoi_volume_A3": 15.8}, "guest_to_neighbours_A": {"Cu": [2.59, 2.66, 2.71, 2.72], "Al": [2.73, 2.83, 2.94, 2.98, 3.01, 3.07, 3.15, 3.16, 3.34, 3.35]}, "guest_Voronoi_volume_A3": 16.8, "largest_move_of_the_host_A": 0.27, "guest_Bader_charge_e": 1.57, "segregation_energy_eV": -0.06}}, {"form": "in place of Al, 3.5 Å from the plane", "such_places_per_nm2": 8.67, "r²SCAN": {"site_without_the_guest": {"neighbours": "4 Cu at a mean 2.54 Å and 10 Al at a mean 3.04 Å", "Voronoi_volume_A3": 15.7}, "guest_to_neighbours_A": {"Cu": [2.6, 2.61, 2.62, 2.63], "Al": [2.8, 2.9, 2.92, 3.04, 3.06, 3.08, 3.16, 3.21, 3.22, 3.25, 3.41]}, "guest_Voronoi_volume_A3": 16.6, "largest_move_of_the_host_A": 0.25, "guest_Bader_charge_e": 1.56, "segregation_energy_eV": 0.07}}, {"form": "in place of Al, on the plane (the tightest site)", "such_places_per_nm2": 4.34, "r²SCAN": {"site_without_the_guest": {"neighbours": "4 Cu at a mean 2.48 Å and 9 Al at a mean 2.94 Å", "Voronoi_volume_A3": 14.5}, "guest_to_neighbours_A": {"Cu": [2.47, 2.47, 2.53, 2.67], "Al": [2.73, 2.73, 2.96, 2.96, 2.99, 3.01, 3.01, 3.07, 3.14]}, "guest_Voronoi_volume_A3": 15.1, "largest_move_of_the_host_A": 0.11, "segregation_energy_eV": 0.24}}], "lowest_form": {"segregation_energy_eV": {"r²SCAN": -0.29, "PBEsol": -0.27, "RPBE": -0.28}, "agreement": "The methods agree on the sign. In r²SCAN, PBEsol and RPBE the boundary binds the guest. They span 0.02 eV, or 7% of the largest."}, "cohesion": {"method": "The cell is parted at the weakest cut that was found for the clean boundary (others may be as weak) by 13 Å of vacuum, with a dipole correction, and relaxed. The change in the work of separation is the guest's energy on the faces less that in its lowest form at the boundary (Rice and Wang's measure), so a positive one strengthens it and a negative one embrittles it. This is ideal brittle parting, with no plasticity, and it matters only as far as the guest gathers there. r²SCAN relaxed 3 of the potential's forms on the faces.", "lab_check": "Too few measurements could be compared to pass or fail our changes to cohesion in conducting compounds. r²SCAN had the right sign for 0 of 2 guests that mechanical tests find to strengthen NiAl's boundaries, or for 2 of 2 with the guest left where the cut finds it. No other compound was checked.", "with_the_guest_in_its_lowest_form_on_or_just_under_either_face": {"form": "in place of Al, 0.2 Å beyond the outermost plane of a face that ends in Al and Cu", "r²SCAN": {"site_without_the_guest": {"neighbours": "3 Cu at a mean 2.50 Å and 6 Al at a mean 3.11 Å"}, "guest_off_that_site_A": 0.49, "guest_to_neighbours_A": {"Cu": [2.59, 2.68, 2.7], "Al": [2.96, 3.14, 3.15, 3.16, 3.22, 3.22]}, "largest_move_of_the_host_A": 0.15, "guest_Bader_charge_e": 1.43, "change_in_work_function_eV": -0.22, "segregation_energy_eV": -0.32}, "change_in_work_of_separation_eV_per_guest": {"r²SCAN": -0.03, "PBEsol": -0.16, "RPBE": -0.02}, "at_this_coverage": {"r²SCAN": {"J_m2": -0.01, "percent_of_the_clean_work": -0.2}}, "agreement": "In PBEsol it lowers the work of separation of the boundary. In r²SCAN and RPBE the value is within 0.05 eV of zero. They span 0.14 eV, or 88% of the largest."}, "with_the_guest_left_where_that_cut_finds_it": "the same form"}, "structure": {"about": "The lowest form at the boundary, relaxed in r²SCAN, in Å, from the guest outwards. The boundary is normal to z.", "cell": [[9.002, -3.842, 0.0], [6.001, 7.685, 0.0], [0.0, 0.0, 26.559]], "atoms": "Mg 0.00 0.00 0.00; Cu -0.85 0.95 -2.33; Cu 2.15 0.13 1.55; Cu -0.85 2.50 -0.44; Cu 2.25 -1.43 -0.42; Al 1.21 -0.58 -2.67; Al -1.96 1.67 1.53; Al 1.18 -2.33 1.53; Al -1.94 -1.46 1.82; Al 0.08 -2.93 -0.86; Al -1.80 -1.43 -2.03; Al 1.09 2.41 1.59; Al 0.09 0.06 3.09; Al -2.91 0.90 -0.85; Al 3.05 0.90 -0.83; Al 1.18 2.42 -1.98; Cu -3.78 -1.39 -0.42; Cu -0.89 -3.69 1.53; Cu -3.88 0.13 1.54; Cu 2.18 -2.93 -2.30; Cu -0.84 -0.57 -4.20; Cu -0.82 2.46 3.50; Cu 2.20 -1.41 3.50; Cu -0.88 4.01 1.53; Al -1.81 3.29 -2.67; Al 4.10 -1.45 1.57; Al 4.15 1.56 1.53; Al -2.91 -3.78 -0.03; Al 0.12 -2.92 -3.86; Al 0.06 4.78 -0.84; Al 0.07 -2.93 3.89; Al 0.10 1.78 -4.54; Al 4.22 -1.43 -1.99; Al -2.91 3.94 -0.05; Al -2.89 0.93 -3.86; Al -2.94 0.91 3.90; Al 3.11 0.93 -3.86; Al 3.06 0.91 3.90; Cu -3.84 -2.93 -2.28; Cu -3.85 -1.40 3.52; Cu -0.84 0.91 5.33; Al -4.79 -0.59 -2.66; Al -1.81 -1.43 5.03; Al -4.82 -2.32 1.53; Al 1.07 -5.27 1.57; Cu 5.14 0.93 -2.29; Al 1.19 2.42 5.03; Cu 2.15 3.27 -4.18; Al 1.19 -5.25 -1.99; Al -2.93 -3.82 3.13; Cu 5.19 2.46 -0.43; Al -2.90 -2.08 -4.53; Al -2.90 3.92 3.12; Al 1.19 -0.58 5.70; Al 3.11 -2.07 -4.53; Al 1.20 -0.58 -5.72; Al -5.89 0.04 -0.05; Al 4.20 3.27 -2.65; Al 0.11 4.77 -3.85; Al 0.06 4.76 3.90; Cu 2.16 -4.42 -4.19; Cu -0.86 -2.08 -6.06; Cu 2.16 -2.93 5.36; Al -1.81 0.27 -6.40; Cu 5.15 -0.56 -4.19; Cu 2.15 1.77 -6.06; Al -5.92 0.03 3.12; Al 4.20 -1.43 5.04; Cu 5.19 2.45 3.50; Al -1.81 3.26 5.72; Al -1.81 3.27 -5.73; Cu -3.85 -2.93 5.37; Cu -0.85 -0.58 7.22; Al 1.19 -5.26 5.04; Cu -3.85 1.77 -6.06; Al 1.19 -3.57 -6.40; Cu 5.15 0.91 5.36; Al -4.80 -0.58 -5.72; Al 0.11 -2.93 6.90; Al -4.81 -0.58 5.73; Al -2.89 0.92 6.90; Al 3.11 0.91 6.90; Al 4.19 0.27 -6.39; Al 1.19 4.11 -6.39; Al 0.10 1.76 7.57; Al 0.10 1.77 -7.58; Al 4.19 3.26 5.71; Al 6.11 1.77 -4.52; Al 4.19 3.27 -5.72; Cu 2.15 3.26 7.24; Cu 2.14 0.27 -7.95; Al 0.11 -1.24 -8.26; Al -2.90 -2.08 7.58; Al -2.90 -2.08 -7.59; Al 0.11 4.75 6.91; Al 3.11 -2.08 7.58; Al 3.10 -2.07 -7.58; Cu 2.15 -4.42 7.24; Cu -0.86 -3.57 -7.95; Cu -3.86 0.27 -7.95; Al 1.19 -0.58 8.76; Cu 5.15 -0.58 7.24; Cu -0.86 4.11 -7.95; Al -2.89 2.60 -8.26; Al 3.11 2.60 -8.25; Cu -0.86 -2.08 9.10; Cu -6.85 -2.08 -6.06; Cu 2.14 1.76 9.11; Al -1.81 3.26 8.76; Al -1.76 0.27 -9.39; Al -1.81 0.26 9.44; Al 6.11 1.76 7.57; Al 6.10 1.77 -7.58; Al -4.81 -0.58 8.77; Cu -3.86 1.76 9.11; Cu 2.11 -1.27 -9.80; Al 1.24 -3.57 -9.39; Al 1.19 -3.58 9.44; Cu -0.89 2.58 -9.80; Al -5.89 -1.24 -8.26; Al 4.19 3.26 8.77; Al 4.24 0.27 -9.39; Al 1.21 1.13 -10.19; Al 1.24 4.11 -9.39; Al 4.19 0.26 9.44; Al 1.19 4.10 9.44; Cu -3.89 -1.27 -9.80; Al -1.79 -2.71 -10.19; Al 0.10 1.76 10.63; Cu 2.14 0.26 10.99; Al -2.90 -2.08 10.63; Al 3.10 -2.08 10.63; Al -4.79 1.13 -10.19; Cu 5.11 2.58 -9.80; Al 0.11 -1.24 11.30; Al -1.79 4.97 -10.19; Cu -0.86 -3.58 10.99; Cu -6.86 -2.08 9.11; Cu -3.86 0.27 10.99; Cu -0.86 4.11 10.99; Al 0.22 -1.22 -11.76; Cu -0.82 1.03 -11.76; Al -2.90 2.60 11.30; Al 3.11 2.60 11.30; Al -2.85 -0.35 -11.76; Al 3.15 -0.35 -11.76; Al 0.15 3.49 -11.76; Cu 2.18 -2.81 -11.76; Al -2.78 2.62 -11.76; Al 6.10 1.76 10.63; Al 3.22 2.62 -11.76; Al 0.15 -4.20 -11.76; Al -1.76 0.26 12.44; Cu -3.82 -2.81 -11.76; Al -5.89 -1.24 11.30; Cu 5.18 1.03 -11.76; Al 1.24 -3.58 12.44; Cu 2.11 -1.27 12.85; Cu -0.89 2.58 12.85; Al 4.24 0.26 12.44; Al 1.24 4.11 12.44; Al -5.78 -1.22 -11.76; Al 1.21 1.13 13.23; Cu -3.89 -1.27 12.85; Al -1.79 -2.71 13.23; Cu 5.11 2.58 12.85; Al -4.79 1.13 13.23; Al -1.79 4.97 13.23"}, "run_times": ["relaxations with the learned potential PET-MAD, which propose the guest's sites, 3 runs (96 to 168 atoms): 61 to 190 s each on 16 vCPUs (AMD EPYC).", "r²SCAN relaxation, 14 runs (96 to 168 atoms): 84 to 431 s each on 8 vCPUs (AMD EPYC, Intel Xeon).", "r²SCAN single point, with a search for lower electronic states, in the DFT code, 2 runs (96 atoms): 288 to 375 s each on 8 vCPUs (AMD EPYC).", "PBEsol stresses of the perfect crystal, for its lattice, in the DFT code (6 atoms): 51 s on 16 vCPUs (AMD EPYC).", "PBEsol single point, with a search for lower electronic states, in the DFT code, 2 runs (96 atoms): 158 to 177 s each on 8 vCPUs (AMD EPYC).", "RPBE stresses of the perfect crystal, for its lattice, in the DFT code (6 atoms): 49 s on 16 vCPUs (AMD EPYC).", "RPBE single point, with a search for lower electronic states, in the DFT code, 2 runs (96 atoms): 138 to 222 s each on 8 vCPUs (AMD EPYC).", "r²SCAN single point, with a search for lower electronic states, in the DFT code, 7 runs (168 atoms): 26 to 48 s each on one H200.", "r²SCAN single point, with a search for lower electronic states, in the DFT code, 2 runs (168 atoms): 31 to 36 s each on one H100.", "PBEsol single point, with a search for lower electronic states, in the DFT code (168 atoms): 356 s on 16 vCPUs (AMD EPYC).", "PBEsol single point, with a search for lower electronic states, in the DFT code, 3 runs (168 atoms): 16 to 22 s each on one H200.", "RPBE single point, with a search for lower electronic states, in the DFT code (168 atoms): 374 s on 16 vCPUs (AMD EPYC).", "RPBE single point, with a search for lower electronic states, in the DFT code, 3 runs (168 atoms): 18 to 35 s each on one H200."]}